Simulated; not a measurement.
{"formula": "KNa2TaS4", "space_group": "Pmn2_1", "property": "electric field gradients and quadrupole couplings", "method": {"name": "r²SCAN+rVV10", "program": "dft", "known_error": "In our tests on 74 crystals, 83 quadrupole couplings of various elements lay typically 10% from the measured ones, and within 25% four times in five, though small ones can be far off."}, "notes": ["The gradients are for atoms at rest. Vzz is the tensor's principal value of largest size. A coupling is the size of eQVzz/h, for the isotope's tabulated quadrupole moment Q (Stone, IAEA, INDC(NDS)-0833, 2021). A site's number counts its element's sites in the structure's order.", "Spin–orbit coupling is left out, which can move the gradients at and beside Ta. In our tests it moved some heavy elements' by next to nothing, and Bi's in Bi₂Se₃ by over half.", "The remaining notes are on the crystal's structure and ground state.", "The gap in r²SCAN+rVV10 is typically 20 to 30% too narrow, by our tests."], "caution": "Some of these results are doubtful; see the notes after them.", "structure": {"cell": {"a": 10.663, "b": 6.369, "c": 6.021}, "sites": [["K", "2a", 0, 0.1822, 0], ["Na", "4b", 0.2504, 0.2462, 0.5183], ["Ta", "2a", 0, 0.6626, 0.4302], ["S", "2a", 0, 0.3134, 0.5051], ["S", "2a", 0, 0.6804, 0.0545], ["S", "4b", 0.189, 0.7997, 0.541]], "relaxed_in": "r²SCAN+rVV10", "starting_structure": "a calculated one from the Alexandria database"}, "values": {"sites": {"K": {"Vzz_1e21_V_per_m2": 1.32, "asymmetry": 0.53, "isotope": "39K", "quadrupole_coupling_size_MHz": 1.93, "highest_NQR_line_MHz": 1.01}, "Na": {"Vzz_1e21_V_per_m2": -1.24, "asymmetry": 0.15, "Vzz_axis": "towards a neighbouring S", "isotope": "23Na", "quadrupole_coupling_size_MHz": 3.11, "highest_NQR_line_MHz": 1.56}, "Ta": {"Vzz_1e21_V_per_m2": -15.9, "asymmetry": 0.45, "isotope": "181Ta", "quadrupole_coupling_size_MHz": 1220, "highest_NQR_line_MHz": 256}, "S1": {"Vzz_1e21_V_per_m2": 0.7, "asymmetry": 0.41, "isotope": "33S", "quadrupole_coupling_size_MHz": 1.17, "highest_NQR_line_MHz": 0.602}, "S2": {"Vzz_1e21_V_per_m2": -0.72, "asymmetry": 0.82, "isotope": "33S", "quadrupole_coupling_size_MHz": 1.2, "highest_NQR_line_MHz": 0.667}, "S3": {"Vzz_1e21_V_per_m2": 0.76, "asymmetry": 0.48, "isotope": "33S", "quadrupole_coupling_size_MHz": 1.27, "highest_NQR_line_MHz": 0.658}}}, "ground_state": {"method": "r²SCAN+rVV10", "program": "dft", "energy_above_hull_meV_per_atom": 24, "magnetic_order": "none"}, "notes_on_the_results": {"notes": ["Among the atoms of Na, Vzz lies along 4 different directions.", "Where the asymmetry is near 1, Vzz's sign and axis say little."]}, "run_times": {"this_property": ["r²SCAN+rVV10 single point with electric field gradients (16 atoms, 90 k-points): 36 s on 4 vCPUs (Intel Xeon)."]}}